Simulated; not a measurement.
{"formula": "Dy2SnS5", "space_group": "Pbam", "property": "elastic stiffness", "method": {"name": "r²SCAN, from the stresses under strains of about 1% with the atoms relaxed, at 0 K", "program": "our DFT code", "known_error": "In our tests of r²SCAN on semiconductors and insulators without moments, the bulk modulus was typically 6% from the measured one (167 crystals), and the shear modulus 4%, mostly too high (57)."}, "notes": ["The constants are the independent ones, in Voigt's notation, with x along a and y in the plane of a and b.", "The first three moduli are a polycrystal's, as Hill's means of Reuss's and Voigt's bounds, and they give the sound speeds and the Debye temperature. The hydrostatic bulk modulus is a single crystal's, in the limit of zero pressure. The minimum conductivity is Cahill's estimate of what vibrations alone would carry in the same solid fully disordered, at high temperature, and isn't the crystal's.", "An elastically stable crystal can still have unstable vibrations.", "With 4f held in the core, any softening from those electrons' order or their response to a strain is left out. In our tests on 19 such crystals of trivalent lanthanides, eight of them elements, the bulk modulus was typically 4% from the measured one.", "The values leave out spin–orbit coupling.", "The remaining notes are on the crystal's structure and ground state.", "Dy is calculated as trivalent, with its 4f electrons held in the core, so their moment and levels are left out. Its PAW file is pslibrary's, regenerated with an added f projector that was set by agreement with VASP.", "The ground state's values with spin–orbit coupling are our DFT code's without it, plus the changes that VASP finds in r²SCAN, since our DFT code can't add it with our PAW files that hold 4f electrons in the core."], "structure": {"cell": {"a": 7.737, "b": 11.321, "c": 3.794}, "sites": [["Dy", "4g", 0.0257, 0.3267, 0], ["Sn", "2b", 0, 0, 0.5], ["S", "2d", 0, 0.5, 0.5], ["S", "4g", 0.1681, 0.0978, 0], ["S", "4h", 0.1778, 0.806, 0.5]], "relaxed_in": "r²SCAN", "starting_structure": "a calculated one from the Materials Project"}, "values": {"bulk_modulus_GPa": 86.1, "shear_modulus_GPa": 49.2, "young_modulus_GPa": 124, "poisson_ratio": 0.26, "elastically_stable": true, "elastic_constants_GPa": {"C11": 130, "C12": 51.7, "C13": 44.5, "C22": 163, "C23": 65.4, "C33": 169, "C44": 58.1, "C55": 43.1, "C66": 47.0}, "density_g_per_cm3": 6.04, "hydrostatic_bulk_modulus_GPa": 85.1, "bulk_modulus_bounds_GPa": [85.1, 87.2], "shear_modulus_bounds_GPa": [48.8, 49.6], "universal_anisotropy_index": 0.11, "bulk_over_shear_modulus": 1.75, "young_moduli_along_x_y_z_GPa": [110, 127, 138], "linear_compressibilities_along_x_y_z_per_TPa": [5.32, 3.13, 3.31], "longitudinal_sound_speed_km_per_s": 5.01, "transverse_sound_speed_km_per_s": 2.86, "mean_sound_speed_km_per_s": 3.17, "debye_temperature_K": 344, "minimum_lattice_thermal_conductivity_W_per_m_K": 0.79}, "ground_state": {"method": "r²SCAN", "program": "our DFT code", "energy_above_hull_meV_per_atom": 17, "magnetic_order_without_4f_moments": "none"}, "notes_on_the_results": {"notes": ["The remaining notes are on the crystal's structure and ground state.", "At its size, the gap in r²SCAN is typically 20 to 40% too narrow, by our tests, and can be under half the real one."]}, "run_times": {"this_property": ["Our DFT code, r²SCAN relaxation in a fixed cell for the elastic constants, 7 runs (16 atoms, 162 k-points): from 21 s (3 steps) to 34 s (4 steps) on 16 vCPUs (AMD EPYC), summing to 3.4 min."]}}